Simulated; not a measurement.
{"material": "amorphous Si₆₀C₄₀ at 2.417 g/cm³", "nominal_atomic_percent": {"C": 40.0, "Si": 60.0}, "how_its_cells_were_made": "Learned potentials (NEPs) cooled 6 melts of about 100 atoms (starting temperature 3200 to 3600 K) at 7.2 to 500 K/ps, at the stated density. Of several coolings of each, the amorphous one of lowest energy was annealed by the learned potential PET-MAD. The amorphous ones were 1 from NEP89 and 5 from the NEP fitted to PBEsol. VASP, in r²SCAN+rVV10 without spin, then relaxed each glass's atoms at 0 K. Springs hindered gas molecules from forming while it was hot. The density is an input. So fast a quench leaves far more dangling bonds than a real film has, and the composition may really crystallise or unmix.", "cell": "Number 4 of 6. One cell's values scatter about the glass's.", "atoms_in_the_cell": {"C": 40, "Si": 60}, "structure": {"method": "A learned potential's quench, last relaxed in r²SCAN+rVV10 by our DFT code.", "cubic_cell_side_angstrom": 11.416, "positions_angstrom": {"C": [[5.94, 0.5, 7.66], [3.75, 0.48, 5.56], [10.49, 2.75, 3.51], [0.3, 5.42, 4.35], [5.37, 8.73, 0.76], [1.22, 10.76, 3.95], [4.22, 10.96, 2.52], [9.03, 7.96, 6.19], [2.5, 7.21, 1.07], [3.72, 7.69, 9.63], [9.71, 8.02, 1.6], [10.84, 8.65, 3.71], [0.88, 8.65, 8.44], [2.56, 10.04, 11.3], [0.06, 5.84, 9.36], [6.34, 9.21, 9.14], [2.65, 1.41, 1.42], [10.37, 5.72, 4.28], [5.42, 0.35, 10.93], [2.09, 4.05, 2.27], [7.37, 9.83, 2.96], [10.17, 11.24, 2.09], [1.41, 5.69, 9.21], [9.59, 6.94, 7.13], [10.89, 8.2, 2.3], [8.88, 10.62, 8.21], [5.02, 2.53, 3.21], [6.64, 9.79, 6.16], [7.98, 10.58, 11.28], [0.71, 0.26, 6.69], [7.9, 1.36, 1.74], [6.9, 6.7, 7.46], [2.11, 2.38, 4.57], [7.62, 3.67, 3.95], [10.97, 10.7, 10.44], [9.48, 10.95, 5.19], [9.99, 2.54, 5.02], [1.54, 9.98, 1.06], [6.61, 0.84, 4.57], [9.3, 8.08, 9.78]], "Si": [[9.83, 1.75, 1.99], [0.51, 9.67, 6.84], [4.47, 5.87, 9.69], [6.92, 2.06, 3.16], [8.35, 3.18, 5.74], [3.57, 7.06, 6.33], [10.19, 7.35, 11.35], [1.41, 0.73, 8.42], [5.78, 4.14, 4.02], [8.4, 5.46, 7.34], [1.87, 0.55, 5.21], [5.18, 7.75, 4.42], [6.22, 9.94, 10.89], [7.58, 10.69, 4.71], [5.24, 3.78, 6.23], [0.86, 3.6, 3.74], [7.4, 7.61, 9.18], [9.22, 1.09, 8.24], [10.32, 1.06, 6.1], [7.07, 10.43, 7.88], [9.57, 7.46, 4.42], [10.69, 7.44, 8.6], [5.32, 1.4, 9.21], [4.8, 0.75, 3.97], [1.86, 6.57, 4.5], [3.39, 2.41, 6.06], [9.27, 9.98, 9.96], [7.54, 2.34, 9.48], [3.2, 2.61, 2.84], [6.62, 5.96, 10.64], [8.23, 4.57, 9.6], [2.74, 5.9, 2.34], [1.09, 8.88, 4.64], [9.39, 4.19, 3.83], [5.02, 6.01, 2.88], [3.11, 2.38, 8.49], [6.35, 7.11, 1.26], [4.83, 10.71, 6.67], [0.93, 8.08, 1.08], [10.97, 2.82, 0.11], [2.25, 7.3, 8.49], [7.24, 0.98, 11.38], [8.11, 8.05, 2.61], [5.22, 5.8, 7.47], [2.61, 4.32, 9.93], [5.41, 9.48, 2.58], [2.27, 11.02, 2.43], [9.65, 9.73, 6.63], [1.28, 10.13, 9.7], [7.01, 7.94, 6.04], [10.98, 1.15, 9.82], [3.88, 0.18, 0.63], [8.32, 10.89, 1.71], [1.82, 3.04, 0.67], [4.71, 8.66, 8.3], [10.69, 10.54, 3.76], [10.31, 5.0, 10.62], [3.56, 8.33, 0.03], [6.52, 1.73, 6.29], [11.29, 10.65, 0.79]]}}, "density": {"method": "It's an input.", "g_per_cm3": 2.42}, "pressure": {"method": "The static pressure at that density, in r²SCAN+rVV10 by our DFT code.", "known_error": "It was within 1.5 GPa of VASP's in 19 films. It depends on the quench, and isn't a prediction of a deposited film's stress.", "gpa": -7.9}, "thermal_conductivity": {"method": "Calculated by the harmonic theory of Allen and Feldman, in r²SCAN+rVV10 without spin, by our plane-wave PAW DFT code. That relaxed the cell's atoms again at its volume, to 0.003 eV/Å, and found its force constants by perturbation theory, at 500 eV and the k-point (¼, ¼, ¼). They were interpolated to 4×4×4 wavevectors. The long-ranged forces of the Born charges are left out in this cell, where the filled and empty levels at that k-point, which may be a defect's, lie within 0.5 eV, and the levels there are smeared by 0.05 eV. A mode's diffusivity sums its couplings to the others by the heat flux, and we gave that sum's delta function a Gaussian's standard deviation of 1.5 meV, which is four spacings of the lower half of the modes. The modes have Bose–Einstein statistics, and the structure is frozen at every temperature. Anharmonicity, the long free paths of sound waves, any electrons' heat and a film's interfaces are left out.", "known_error": "It failed its check, and can read far too low. For 17 films of silicon nitride, silicon and carbon at room temperature, it gave a median 0.7 of the measured value, and 0.4 to 1.0 for eight in ten. It told them apart no better than one constant does. Hydrogenated silicon came out at a third of the measured value, and a bulk diamond-like carbon at under a tenth. Three carbon films read 0.8 to 1.5 at room temperature, and 0.4 to 0.9 at 100 K.", "cautions": ["Some of these results are doubtful; see the notes after them."], "at_300_k_w_per_m_k": 0.982, "along_x_y_and_z_at_300_k_w_per_m_k": [1.1, 0.874, 0.973], "by_temperature_w_per_m_k": {"100 K": 0.466, "150 K": 0.687, "200 K": 0.83, "250 K": 0.922, "300 K": 0.982, "400 K": 1.05, "500 K": 1.09, "600 K": 1.11}, "notes_on_the_results": {"cautions": ["In this cell, halving or doubling the Gaussian changes the value at 300 K by 12%.", "In this cell, halving or doubling the Gaussian changes the value at 100 K by 23%."]}}, "notes_on_the_results": {"remarks": ["The cells that count have small voids, as 2% of their volume lies over 2.5 Å from any atom."]}, "run_times": ["r²SCAN+rVV10 relaxation, perturbation theory and Allen–Feldman sums in our DFT code (100 atoms): 510 s on 16 vCPUs (AMD EPYC)."]}